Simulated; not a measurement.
{"formula": "SrN2", "space_group": "I4/mmm", "property": "vacancy", "of": {"defect": "N vacancy", "charge": 0}, "method": {"name": "r²SCAN supercell, relaxed in a fixed cell", "program": "dft", "known_error": "In 25 pure metals the vacancy's energy was 0.3 eV from the measured one on average and up to 1.1 eV off; no alloy or metallic compound was checked, and of magnetic compounds only two oxides, whose O vacancies were 0.3 and 0.9 eV too high."}, "notes": ["It is in an antiferromagnetic supercell of 48 atoms that repeats every 9.9 Å.", "In the compound the chemical potential of N is at most its element's, and wherever it is lower, the vacancy costs less by as much.", "The remaining notes are on the crystal's structure and ground state.", "The measured crystal that matches it was made under high pressure, and may be only metastable at normal pressure.", "r²SCAN makes azides too stable beside N₂. So an azide can seem stable though the real one would release energy by giving off N₂."], "caution": "The crystal's structure or ground state is in some doubt; see the notes after the results.", "structure": {"cell": {"a": 3.832, "c": 6.302}, "sites": [["Sr", "2a", 0, 0, 0], ["N", "4e", 0, 0, 0.4001]], "relaxed_in": "r²SCAN", "starting_structure": "a measured one from the Crystallography Open Database"}, "values": {"formation_energy_with_its_atom_put_in_its_element_eV": 1.05, "the_same_with_no_atom_moved_eV": 1.93, "element_as": "N₂ molecules", "change_of_net_moment_muB": 2.2}, "ground_state": {"method": "r²SCAN", "program": "dft", "energy_above_hull_meV_per_atom": 0, "magnetic_order": "antiferromagnetic"}, "notes_on_the_results": {"notes": ["Relaxing moves the nearest atom, N, by 0.48 Å inwards. The only distance that shortens by 0.4 Å or more, to under 3.6 Å, is N–Sr, from 3.78 to 3.23 Å.", "A learned potential (PET-OMat) gave DFT its first guess, and found no other low minimum by pushing the atoms around this vacancy. From the undistorted crystal, DFT reached the same energy.", "The remaining notes are on the crystal's structure and ground state.", "Only some starts reach its moments, and DFT often gives such a metal moments that the real one lacks, so this one's may not be real.", "The ground state's bands, in r²SCAN, touch or overlap only slightly, and that functional can close a real gap."]}, "run_times": {"this_property": ["The learned potential PET-OMat, relaxations of a supercell with a vacancy (47 atoms, 1 defect position): 50 s on 16 vCPUs (AMD EPYC).", "r²SCAN relaxation in a fixed cell, 3 runs (3×3×3 k-mesh, spin-polarised): from 34 s (48 atoms, 5 steps) to 52 s (47 atoms, 8 steps) on 16 vCPUs (AMD EPYC), summing to 2.1 min.", "r²SCAN single point, 2 runs (6 atoms, spin-polarised): 9 s (216 k-points) and 17 s (1,536 k-points) on 4 vCPUs (Intel Xeon).", "r²SCAN single point, 2 runs (47 atoms, spin-polarised): 27 s (3×3×3 k-mesh) and 76 s (192 k-points) on 16 vCPUs (AMD EPYC).", "Together these used 76 vCPU-minutes.", "Its runs, timed or not, include those on the perfect crystal, but not any shared ones behind its element's energy."]}}